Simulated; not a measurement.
{"formula": "Ca3Mn2CmO8", "space_group": "P4mm", "property": "magnetic ground state among collinear orders", "method": {"name": "r²SCAN+U (U = 1.7 eV on Mn)", "program": "dft", "known_error": "On oxides and halides with a U in our tests, it told rightly whether a magnet has a net moment or is an antiferromagnet in 158 of 184, missed measured ordered moments by 0.3 μB on average, and gave an order to 10 of 11 that really have none."}, "notes": ["The moments are spins alone, and a site's is that within a sphere whose radius is about 0.4 of its atom's shortest bond.", "A label such as Mn1 counts that element's sites, in the structure's order.", "The values with spin–orbit coupling rest on a further run, with no atom moved and the spins started along c. All the others leave it out.", "The polarisation is averaged over about 0.1 eV.", "Nearly all the compounds of Cm from which the hull is built are copies of like elements' compounds, so a missing competing phase is likelier than usual."], "caution": "Some of these results are doubtful; see the notes after them.", "values": {"magnetic_order": "ferrimagnetic", "kind_of_order_is_decided_in_this_method": false, "net_moment_μB_per_formula_unit": 0.0, "site_moments_μB": {"Mn1": 3.06, "Mn2": 2.96, "Cm": -6.24}, "spin_polarisation_at_fermi_level_percent": 100, "whole_band_gap_of_the_insulating_spin_eV": 2.79, "with_spin_orbit": {"sizes_of_spin_moments_μB": {"Mn": {"from": 2.93, "to": 3.08}, "Cm": 6.06}, "net_spin_moment_μB_per_formula_unit": 0.17}, "without_it_on_the_same_k_points": {"sizes_of_spin_moments_μB": {"Mn": {"from": 2.93, "to": 3.08}, "Cm": 6.24}, "net_spin_moment_μB_per_formula_unit": 0.0}, "list_of_orders": [{"order": "the ground state's order (spins opposed in all of the Cm–Mn1 pairs at 3.21 Å, all of the Cm–Mn2 pairs at 4.22 Å and none of the Mn1–Mn2 pairs at 6.39 Å)", "energy_meV_per_magnetic_atom": -11.0}, {"order": "spins opposed in all of the Cm–Mn1 pairs at 3.21 Å, all of the Cm–Mn2 pairs at 4.22 Å and all of the Mn1–Mn2 pairs at 6.39 Å", "energy_meV_per_magnetic_atom": -10.7}, {"order": "spins opposed in all of the Cm–Mn1 pairs at 3.21 Å, none of the Cm–Mn2 pairs at 4.22 Å and none of the Mn1–Mn2 pairs at 6.39 Å", "energy_meV_per_magnetic_atom": -8.8}, {"order": "parallel spins", "energy_meV_per_magnetic_atom": 0}]}, "structure": {"cell": {"a": 3.795, "c": 11.766}, "sites": [["Ca", "1a", 0, 0, 0], ["Ca", "1a", 0, 0, 0.2754], ["Ca", "1b", 0.5, 0.5, 0.4851], ["Mn", "1a", 0, 0, 0.6297], ["Mn", "1b", 0.5, 0.5, 0.1367], ["Cm", "1b", 0.5, 0.5, 0.7783], ["O", "1a", 0, 0, 0.4692], ["O", "1a", 0, 0, 0.8027], ["O", "1b", 0.5, 0.5, 0.2985], ["O", "1b", 0.5, 0.5, 0.9666], ["O", "2c", 0.5, 0, 0.1336], ["O", "2c", 0.5, 0, 0.6389]], "relaxed_in": "r²SCAN+U (U = 1.7 eV on Mn)", "starting_structure": "a guess, made by putting other elements into another crystal's structure, with its cell estimated from like compounds, by learned potentials and a fit to DFT's volumes"}, "ground_state": {"method": "r²SCAN+U", "program": "dft", "energy_above_hull_meV_per_atom": 27}, "notes_on_the_results": {"notes": ["By their coarse meshes of k-points, the list's energies can be several meV off.", "The magnetic order is undecided, since the lowest states are too close to rank with confidence. One of them has a net moment of 6.9 μB per formula unit, and the values are for another. Spins are opposed in all of the Cm–Mn1 pairs at 3.20 Å and in none of the Cm–Cm pairs at 3.80 Å. The pairs that O bridges at over 140° are Mn–O–Mn at 3.80 Å (173 to 178°), all parallel; Cm–O–Mn at 4.22 Å (180°), all opposed; and Cm–O–Cm at 5.37 Å (168°), all parallel.", "This is the lowest state found from 12 collinear starts. The list's distances and energies, per Mn or Cm atom, are from rougher runs with fewer k-points, on the structure relaxed from parallel spins. With the two compared states relaxed and with the full k-points, this state lies 10.9 meV per Mn or Cm atom below parallel spins. The list leaves out further states, from −8.5 up.", "The Mn ions lie on a symmetry axis and, by a rough count from the net moment, may have their d level partly filled, and no run started from a Jahn–Teller distortion that alternates from ion to ion. So r²SCAN+U could have missed a gap that needs such a distortion, or an order of the orbitals or charges.", "The electrons with a U may settle in several states, and this is the lowest that a search found in this cell.", "It is a half-metal, with its gap in the spin of the negative moments.", "The crystal comes out as a metal with its U, which suits insulators: a U favours moments, and an order of charges or orbitals that would open a gap can be missed."]}}